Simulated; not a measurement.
{"formula": "CaZnGeO4", "space_group": "Cmcm", "property": "band gap under pressure", "method": {"name": "r²SCAN, from cells of slightly less and more volume with the shape and atoms relaxed, at 0 K", "program": "dft", "known_error": "In our tests of r²SCAN on nine mostly stiff crystals without moments, the gap's dE/d ln V was on average 1.0 eV from the measured one and its dE/dP 7 meV per GPa, though a soft crystal's error per GPa can be many times that."}, "notes": ["The remaining notes are on the crystal's structure and ground state.", "The gap in r²SCAN is typically 20 to 30% too narrow, by our tests."], "values": {"gap_slope_with_pressure_meV_per_GPa": 28.1, "gap_slope_with_log_volume_eV": -3.34, "least_direct_gap_slope_with_log_volume_eV": -3.34, "hydrostatic_bulk_modulus_GPa": 119}, "structure": {"cell": {"a": 6.075, "b": 9.252, "c": 6.37}, "sites": [["Ca", "4a", 0, 0, 0], ["Zn", "4c", 0, 0.3435, 0.25], ["Ge", "4c", 0, 0.6414, 0.25], ["O", "8f", 0, 0.2516, 0.5232], ["O", "8g", 0.2205, 0.5146, 0.25]], "relaxed_in": "r²SCAN", "starting_structure": "a calculated one from the Alexandria database"}, "ground_state": {"method": "r²SCAN", "program": "dft", "energy_above_hull_meV_per_atom": 36, "band_gap_eV": 3.03, "magnetic_order": "none"}, "notes_on_the_results": {"notes": ["With 2% less and more volume (steps of 0.02 in ln V), and the shape and atoms relaxed, the pressure changes by +2.49 and −2.26 GPa, which is a bulk modulus of 119 GPa. Each 1% of volume changes a by 0.44%, b by 0.33% and c by 0.23%.", "The r²SCAN gap changes by +67 meV when squeezed and by −66 meV when stretched, so dE/d ln V is −3.34 eV and dE/dP is 28.1 meV per GPa.", "The gap stays direct, so the least direct gap has nearly the same slope."]}, "run_times": {"this_property": ["r²SCAN relaxation in a fixed cell, 6 runs (14 atoms, 192 k-points): from 11 s (2 steps) to 17 s (4 steps) on 16 vCPUs (Intel Xeon), summing to 89 s.", "r²SCAN single point with band energies, 3 runs (14 atoms, 48 k-points, bands at 32 k-points): 22 s each on 4 vCPUs (Intel Xeon), summing to 66 s.", "Together these used 28 vCPU-minutes."]}}